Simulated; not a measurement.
{"formula": "Ba8Bi4O17", "space_group": "P1", "property": "point defect", "of": {"defect": "O vacancy", "site": ["O", "1a", -0.0025, 0.5995, 0.4333]}, "method": {"name": "r²SCAN supercell at one k-point, searched from several starting structures in PBEsol, corrected for its size, and set against HSE06's band edges", "program": "VASP 6.6.1, with our DFT code for the band edges and the permittivity, and pydefect 0.10.1 for the correction", "known_error": "Seven anion vacancies' levels were 0.6 eV from measured ones on average; formation energies were 0.5 eV off for Schottky and Frenkel pairs, nearly all in halides, and a like calculation of neutral oxygen vacancies was 0.8 eV off."}, "notes": ["The band edges are HSE06's, by our DFT code, 1.7 eV apart. Aligned by the mean electrostatic potential, HSE06's valence-band top lies 0.34 eV below r²SCAN's, and its conduction-band bottom 0.18 eV above r²SCAN's, whose gap is 1.16 eV with the supercell's settings. These values leave out spin–orbit coupling, which narrows the ground state's gap by 0.06 eV. Unless it is said below, a deep level stays put while those edges move, so its depth changes by that edge's shift.", "Only the nearest neighbours are listed, so longer bonds may be left out.", "The remaining notes are on the crystal's structure and ground state.", "The gap in r²SCAN is typically 20 to 30% too narrow, by our tests."], "caution": "Some of these results are doubtful; see the notes after them.", "values": {"stable_charges": null, "transition_levels": null, "formation_energy_with_fermi_level_at_valence_band_top_eV": null, "formation_energy_with_fermi_level_in_mid_gap_eV": null}, "structure": {"cell": {"a": 6.281, "b": 6.312, "c": 14.055, "alpha": 102.6, "beta": 102.38, "gamma": 90.25}, "sites": [["Ba", "1a", 0, 0, 0], ["Ba", "1a", 0.0845, 0.6147, 0.1698], ["Ba", "1a", 0.1819, 0.2287, 0.321], ["Ba", "1a", 0.3598, 0.3812, 0.6905], ["Ba", "1a", 0.5073, 0.495, 0.0008], ["Ba", "1a", 0.6472, 0.7251, 0.3207], ["Ba", "1a", 0.7621, 0.3086, 0.4933], ["Ba", "1a", 0.8612, 0.9127, 0.6879], ["Bi", "1a", 0.2684, 0.805, 0.5044], ["Bi", "1a", 0.428, 0.9435, 0.8431], ["Bi", "1a", 0.5946, 0.1034, 0.1624], ["Bi", "1a", 0.9259, 0.4489, 0.8368], ["O", "1a", -0.0025, 0.5995, 0.4333], ["O", "1a", 0.0754, 0.0514, 0.5573], ["O", "1a", 0.0698, 0.5409, 0.987], ["O", "1a", 0.13, 0.6917, 0.8062], ["O", "1a", 0.1727, 0.2149, 0.8156], ["O", "1a", 0.3296, 0.9337, 0.1832], ["O", "1a", 0.4195, 0.3858, 0.1864], ["O", "1a", 0.4231, 0.7881, 0.6467], ["O", "1a", 0.4311, 0.0451, -0.0017], ["O", "1a", 0.4246, 0.0112, 0.4426], ["O", "1a", 0.4478, 0.5578, 0.4385], ["O", "1a", 0.6736, 0.6756, 0.8588], ["O", "1a", 0.7157, 0.1924, 0.8548], ["O", "1a", 0.7522, 0.8179, 0.1253], ["O", "1a", 0.7617, 0.1308, 0.3125], ["O", "1a", 0.783, 0.3551, 0.6841], ["O", "1a", 0.8417, 0.2823, 0.1337]], "relaxed_in": "r²SCAN", "starting_structure": "a calculated one from the Alexandria database"}, "ground_state": {"method": "r²SCAN", "program": "our DFT code", "energy_above_hull_meV_per_atom": 12, "magnetic_order": "none"}, "notes_on_the_results": {"notes": ["Charges from +2 to −2 were calculated, in a supercell of 116 atoms whose images lie 12.6 Å apart. There, at one mean-value k-point, away from Γ, VASP relaxed twelve defect structures with PBEsol, and then, with r²SCAN, the best at each charge that the defect held. A relaxation stops, often at its first step in the second functional, once it is predicted to gain under 4 meV more in the first or 8 meV in the second, and that gain is counted. One that runs out of steps may have up to 50 meV left. The size correction (after Kumagai and Oba) uses a static permittivity of 21 to 28 by axis. Of two sites it is on the one that is lowest at a charge of 0, by 0.09 eV in PBEsol. Its other charges were started only there, and on another site its levels may differ. Of the 17 sites that O has, only three were calculated.", "The defect's levels aren't settled, since at a charge of 0 the whole cell rearranged. Started from the same rearrangement, the perfect supercell falls by 0.22 eV in PBEsol, so at the search's rough settings the crystal itself isn't stable.", "The study goes on without counting those runs of the defect, so none of the numbers below is settled. As the Fermi level rises through the gap, the defect's charge goes from +2 to +1, then −2. (+2/+1) lies 0.49 eV above the valence-band top and 1.20 eV below the conduction-band bottom. (+1/−2) lies 1.40 eV above the valence-band top and 0.29 eV below the conduction-band bottom. It takes more than one electron at once (negative U), and there the charge 0 lies 0.13 eV higher and −1 lies 0.11 eV higher.", "At a charge of +1, with one unpaired electron and 81% of the atoms' spin on three O, one O atom nearby moves 2.2 Å, to lie between two empty sites, and then has 1 Bi at 2.16 Å, while 3 other O atoms move 1.2 to 1.6 Å. At a charge of +2, one O atom nearby moves 2.0 Å, to lie between two empty sites, and then has 1 Bi at 2.09 Å, while 2 other O atoms move 1.4 to 1.6 Å. At a charge of −2, its nearest Bi (at first 2.06 Å away) moves about 0.15 Å inwards.", "Formation energy, not settled: 0.35 eV with the Fermi level in mid-gap (−0.98 eV at the valence-band top and 0.33 eV at the conduction-band bottom), with a chemical potential, counted from the element at 0 K, of −1.03 eV for O, in equilibrium with solid Ba₂BiO₄ (structure by analogy) and solid Ba₄Bi₂O₉ (structure by analogy). By these energies the crystal can't form from O₂ at 1000 K and 1 bar (−1.10 eV for O), so, of the growths that its competing phases allow, the one that needs the least of that gas is taken, whether or not it is the best. Where the energy is below zero, the defect would form until it had moved the Fermi level. These energies put the crystal 12 meV per atom above its competing phases of other formulas, which is within the functional's error, so it is taken as level with them, which narrows the chemical potentials' range or fixes them.", "At a charge of +2 the defect can capture an electron from the conduction-band bottom, which frees 1.20 eV. Its luminescence isn't settled, since its levels aren't, so these numbers are only for information. The atoms then rearrange, by 14.4 amu^½ Å in mass-weighted distance, and give 0.79 eV to phonons, so the emission peaks at 0.41 eV. Of that relaxation, 0.10 eV is the correction for the cell's size, mostly for the ions' polarisation beyond it. The motion and its forces are only those within the cell. An atom moves by 1.5 Å or more, so that distance is too long if a like site lies nearer. By the forces that set off that motion, the phonons' mean energy is 38 meV, and so the Huang–Rhys factor is 21. That makes the band 0.41 eV wide at half its height in the cold, and 0.51 eV at 300 K. The two states' parabolas cross 0.05 eV up, which is the classical barrier to capture without light. Any error in HSE06's gap passes into these energies.", "At a charge of 0 at least one starting structure didn't settle, or rearranged the whole cell, and is left out. It didn't settle on every site, so a lower one may have been missed. That near the conduction-band bottom, and at so high a charge, (+1/−2) may not lie in the gap at all, given the error of the correction for the cell's size.", "These further numbers aren't settled. Another state at a charge of 0 isn't counted, since the whole cell rearranged. If it is counted, then by r²SCAN's own states, at +2, +1, 0, −1 and −2, (+2/0) lies 0.23 eV above the valence-band top. A rearranged cell's energy may include the 0.22 eV that the perfect supercell gains too. The formation energy in mid-gap is then −0.51 eV, under the conditions of growth that favour the defect most.", "Another form of this crystal is 2 meV per atom lower, so this one may be unstable to a distortion that this supercell can't hold."]}, "run_times": {"this_property": ["Our DFT code, r²SCAN single point (29 atoms, 24 k-points): 17 s on 16 vCPUs (AMD EPYC).", "Our DFT code, HSE06 single point with band energies (29 atoms, 24 k-points, bands at 4 k-points): 6.8 min on 32 vCPUs (AMD EPYC).", "Our DFT code, r²SCAN single point with band energies (29 atoms, 50 k-points, bands at 4 k-points): 26 s on 16 vCPUs (AMD EPYC).", "Our DFT code, r²SCAN DFPT Γ-point phonons, permittivity and Born charges with their ground state (29 atoms, 32 k-points, further k-points of its own for the field's response): 8.9 min on 16 vCPUs (AMD EPYC).", "pydefect, finite-size charge corrections, 14 runs: 2 to 5 s each on 4 vCPUs, summing to 49 s.", "Its runs, timed or not, include those on the perfect crystal, and any on an element, but not those behind its hull of competing phases."]}}